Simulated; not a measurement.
{"conductor": "MoSi2 (C11b)", "grain_boundary": "asymmetric 67° boundary (-4 7 -1)/(1 -6 13)", "series": ["Asymmetric high-angle grain boundaries in MoSi2 (C11b)"], "method_of_the_energies": "Plane-wave PAW DFT in our DFT code, at 0 K, without vibrations or spin–orbit coupling. The periodic cell has 255 atoms, and two boundaries about 17 Å apart, which an inversion makes alike. r²SCAN relaxed its atoms (to 0.015 eV/Å, on a coarser mesh, and without the program's test for saddles) and its third vector. The energies are single points on a mesh of 20 k-points in the whole zone, in a single layer along the normal, with a Gaussian smearing of 0.15 eV extrapolated to none, and with the search for lower electronic states on. Those in PBEsol and RPBE are on r²SCAN's structures, scaled evenly to each method's own bulk volume. The plane waves fade out smoothly around 450 eV in r²SCAN, 450 eV in PBEsol and 450 eV in RPBE. The boundary's energy is the excess over the perfect crystal, strained as each grain is, on the same k-points in the plane, so that much of their error cancels.", "method_of_the_resistance": "Landauer transmission at zero bias between two semi-infinite perfect crystals, from plane-wave PAW DFT in our DFT code, in r²SCAN, PBEsol and LAK (the meta-GGA of Lebeda, Aschebrock and Kümmel), all on one structure. The junction's potential comes from a slab of 431 atoms, with about 20 Å or more of each crystal, k-points that span 38 Å or more, a Gaussian smearing of 0.1 eV and no search for lower electronic states. Each crystal's potential comes from a bulk run of its own. The plane waves fade out smoothly around 450 eV in r²SCAN, 300 eV in PBEsol and 570 eV in LAK. The conductance per area, G, is averaged over the electrons' energies at 300 K, with the atoms at rest, and is summed over 130 inequivalent k-points in r²SCAN, on a fixed mesh of 16×16. With G₁ and G₂ the perfect crystals' ballistic conductances, the specific resistance is 1/G − (1/G₁ + 1/G₂)/2, a formula that takes the arriving electrons' directions to be randomised. 1 fΩ m² is 10⁻¹⁵ Ω m². The junction is one boundary of the periodic cell, cut midway to the next on each side, and not relaxed again. The program's second, refined self-consistent run was left out.", "structure_found_by": "Learned potentials only proposed the structures. 4 independent searches, and one more from their best, made 9,932 trials on the learned PET-MAD-XS, many with annealing, that varied the grains' slide and the boundary's number of atoms, and exchanged unlike atoms, at the crystal's own composition. The learned PET-MAD ranked the best, and another learned potential annealed the lowest again. r²SCAN relaxed 15 candidates, and this is the lowest that ended soundly, as the relaxation's mesh ranked them. No larger repeat was tried, and the search kept the boundary to a layer about 10 Å thick.", "tests": "These tests began from our usual meshes, which have a single layer of k-points along the normal. We tested one randomly drawn high-angle boundary in each of nine conductors, in r²SCAN. Grains about 1.7 times as thick changed the energy by at most 3%. Outside MoSi2, they changed the resistance by 4% in Cu and by under 2% in the rest. In six, 18 Å of each crystal in place of 11, and a finer sum over k-points, each changed the resistance by under 1%. MoSi2's changed by 7% with a longer slab and by 2% with a finer sum. Searches twice as long, from other seeds, changed the energy by at most 1.9% for eight boundaries in elemental metals and eight in compounds, but two of their resistances by 5 and 9%. For one boundary each in CoAl, RhAl, IrAl, NiSi and NiSi2, 22 Å of each crystal in place of 15 changed the resistance by at most 0.4%, though a crystal's potential had strayed by up to 0.5 eV. On 15 ordered grain boundaries in 11 conductors, 25 Å of each crystal in the slab changed the resistance by at most 0.5%. As a second code, SIESTA with TBtrans repeated 21 of our smaller general boundaries and faults in PBEsol, on the same structures and by the same formula. Of those, 9 had guests, and all were drawn at random. Our DFT code's whole resistance differed from SIESTA's by a median 0.9%, and by at most 19%.", "lab_check": "We found no usable measurement of the resistance of a boundary or fault in such a compound. On elemental metals' clean boundaries this method missed its lab check, as in earlier studies, since real polycrystals resisted up to several times as much. These energies haven't been compared with measurements.", "geometry": {"chosen": "At random, from the boundaries with unlike planes on the two sides that fit a small periodic cell, are turned by over 15° and lie over 10° from a symmetric one. It stands for a general boundary, but isn't a draw from a real film's.", "lower grain": {"plane": "(-4 7 -1)", "along_x": "[-5 -3 -1]"}, "upper grain": {"plane": "(1 -6 13)", "along_x": "[-5 -3 -1]"}, "disorientation_deg": 67, "that_smallest_equivalent_rotation's_axis_from_the_boundary's_normal_deg": 64, "largest_strain_of_either_grain_in_the_plane_percent": 0.13, "r²SCAN_lattice_constants_A": [3.202, 3.202, 7.818]}, "doubts": ["Some of these results are doubtful; see the notes after them."], "energy_J_m2": {"r²SCAN": 2.18, "PBEsol": 2.18, "RPBE": 1.97}, "resistance": {"r²SCAN": {"specific_resistance_fOhm_m2": 68.2, "conductance_per_fOhm_m2": 0.0131, "perfect_crystal's_ballistic_conductance_per_fOhm_m2": {"lower grain": 0.113, "upper grain": 0.136}, "percent_of_channels_reflected": {"lower grain": 88.4, "upper grain": 90.4}, "percent_that_must_reflect_for_want_of_a_channel_at_the_same_wavevector_of_this_cell": {"lower grain": 17.0, "upper grain": 31.0}, "change_in_the_resistance_on_every_other_k_point_percent": 0.3}, "PBEsol": {"specific_resistance_fOhm_m2": 47.0, "conductance_per_fOhm_m2": 0.0184, "perfect_crystal's_ballistic_conductance_per_fOhm_m2": {"lower grain": 0.122, "upper grain": 0.153}, "percent_of_channels_reflected": {"lower grain": 85.0, "upper grain": 87.9}, "percent_that_must_reflect_for_want_of_a_channel_at_the_same_wavevector_of_this_cell": {"lower grain": 14.0, "upper grain": 31.0}, "change_in_the_resistance_on_every_other_k_point_percent": 1.5}, "LAK": {"specific_resistance_fOhm_m2": 106, "conductance_per_fOhm_m2": 0.008668, "perfect_crystal's_ballistic_conductance_per_fOhm_m2": {"lower grain": 0.104, "upper grain": 0.12}, "percent_of_channels_reflected": {"lower grain": 91.7, "upper grain": 92.8}, "percent_that_must_reflect_for_want_of_a_channel_at_the_same_wavevector_of_this_cell": {"lower grain": 18.0, "upper grain": 29.0}, "change_in_the_resistance_on_every_other_k_point_percent": -6.4}}, "its_range_across_methods_as_percent_of_their_mean": 80.4, "resistivity_that_one_such_boundary_across_a_line_every_10_nm_would_add_uOhm_cm": {"r²SCAN": 682, "PBEsol": 470, "LAK": 1060}, "resistance_over_that_of_a_wall_that_scatters_every_electron_at_random": {"r²SCAN": 8.4, "PBEsol": 6.4, "LAK": 12}, "copper_by_the_same_methods": {"of": "the mean of six asymmetric high-angle grain boundaries", "specific_resistance_fOhm_m2": {"r²SCAN": 0.185, "PBEsol": 0.184, "LAK": 0.19}, "this_one's_over_that": {"r²SCAN": 370, "PBEsol": 260, "LAK": 560}}, "another_form_of_this_boundary": {"about": "In r²SCAN, the next form, as the relaxation's mesh ranked them.", "energy_J_m2": 2.22, "specific_resistance_fOhm_m2": 34.4}, "the_boundary": {"about": "In r²SCAN, against the perfect crystal with as many atoms. An atom is disturbed if its dozen or so nearest neighbours lie, as a root mean square, over 0.26 Å from their places on either side, where one of the wrong element counts as missing.", "repeat's_area_A2": 101.1, "excess_volume_A3_per_A2": 0.28, "disturbed_atoms_per_nm2": 38.6, "thickness_of_their_layer_A": 5.7, "change_in_pairs_within_2.92_A_per_nm2": {"Si–Si": -3.0, "Si–Mo": -14.8, "Mo–Mo": 1.0}, "shortest_distances_A": {"Si–Si": {"here": 2.28, "in_the_bulk": 2.58}, "Si–Mo": {"here": 2.31, "in_the_bulk": 2.6}, "Mo–Mo": {"here": 2.91, "in_the_bulk": 3.2}}, "roomiest_hole's_distance_to_its_atoms_A": {"here": 2.15, "in_the_bulk": 1.73}}, "structure": {"repeat_in_the_plane_A": [[10.1202, 0.0, 0.0], [3.5454, 9.9905, 0.0]], "lower_crystal": {"fills_the_heights_below_A": 0.0, "vectors_A": [[-10.1202, 0.0, 0.0], [-3.5454, -9.9905, 0.0], [-3.5412, 2.7852, 0.3966]], "atoms_A": [["Mo", 13.41, 1.393, 0.198], ["Si", 12.392, 3.809, 0.065], ["Si", 11.393, 6.182, -0.065]]}, "atoms_between_A": [["Si", 2.274, 3.804, 0.067], ["Mo", 3.292, 1.392, 0.196], ["Si", 7.848, 8.967, 0.332], ["Si", 8.848, 6.592, 0.464], ["Mo", 9.87, 4.178, 0.587], ["Si", 0.764, 1.758, 0.725], ["Si", 5.316, 9.373, 0.866], ["Mo", 6.328, 6.961, 0.997], ["Si", 7.344, 4.551, 1.127], ["Si", 8.345, 2.176, 1.26], ["Mo", 12.906, 9.747, 1.378], ["Si", 3.806, 7.332, 1.524], ["Si", 4.802, 4.959, 1.649], ["Mo", 5.823, 2.544, 1.771], ["Si", 6.837, 0.132, 1.923], ["Si", 11.377, 7.743, 2.038], ["Mo", 2.277, 5.327, 2.168], ["Si", 3.304, 2.91, 2.33], ["Si", 4.289, 0.535, 2.438], ["Mo", 8.85, 8.116, 2.585], ["Si", 9.871, 5.693, 2.71], ["Si", 10.87, 3.31, 2.811], ["Mo", 1.764, 0.902, 2.967], ["Si", 6.341, 8.483, 3.159], ["Si", 7.329, 6.102, 3.265], ["Mo", 8.354, 3.704, 3.356], ["Si", 9.361, 1.277, 3.516], ["Si", 3.792, 8.88, 3.617], ["Mo", 4.804, 6.49, 3.78], ["Si", 5.815, 4.086, 3.895], ["Si", 6.818, 1.688, 4.026], ["Mo", 11.397, 9.268, 4.135], ["Si", 12.401, 6.863, 4.264], ["Si", 3.291, 4.457, 4.409], ["Mo", 4.287, 2.073, 4.511], ["Si", 8.877, 9.668, 4.689], ["Si", 9.847, 7.244, 4.807], ["Mo", 10.88, 4.822, 4.917], ["Si", 1.782, 2.424, 5.079], ["Si", 2.74, 0.071, 5.282], ["Mo", 7.356, 7.653, 5.365], ["Si", 8.392, 5.249, 5.59], ["Si", 9.376, 2.826, 5.605], ["Mo", 0.228, 0.413, 5.689], ["Si", 4.84, 8.021, 5.933], ["Mo", 6.858, 3.265, 6.036], ["Si", 5.838, 5.669, 6.075], ["Si", 7.816, 0.78, 6.247], ["Mo", 3.271, 5.985, 6.45], ["Si", 12.489, 8.434, 6.463], ["Si", 4.282, 3.478, 6.647], ["Mo", 9.991, 8.723, 6.817], ["Si", 10.95, 6.316, 6.828], ["Si", 7.615, 9.411, 7.217], ["Si", 1.879, 3.992, 7.222], ["Si", 5.593, 1.365, 7.366], ["Mo", 2.734, 1.614, 7.38], ["Si", 10.254, 1.749, 7.702], ["Mo", 9.558, 4.147, 7.842], ["Si", 7.211, 3.194, 8.32], ["Mo", 7.168, 5.727, 8.361], ["Si", 4.681, 5.181, 8.374], ["Si", 9.492, 6.681, 8.554], ["Si", 12.458, 7.074, 8.678], ["Mo", 4.753, 7.64, 8.808], ["Mo", 12.368, 9.684, 8.905], ["Si", 7.163, 8.244, 9.122], ["Si", 1.337, 0.162, 9.187], ["Si", 9.764, 9.169, 9.202], ["Si", 3.821, 0.935, 9.532], ["Si", 1.271, 2.968, 9.647], ["Si", 8.794, 2.176, 9.723], ["Mo", 6.25, 1.562, 9.841], ["Mo", 3.735, 3.44, 10.023], ["Si", 6.174, 4.135, 10.2], ["Si", 8.74, 4.774, 10.234], ["Mo", 11.217, 5.464, 10.359], ["Si", 3.658, 6.001, 10.506], ["Si", 6.18, 6.639, 10.655], ["Mo", 8.733, 7.336, 10.829], ["Si", 11.275, 7.967, 10.877], ["Si", 3.69, 8.607, 10.917], ["Mo", 6.224, 9.226, 11.226], ["Si", 8.735, 9.857, 11.399], ["Si", 7.783, 0.515, 11.447], ["Mo", 10.283, 1.151, 11.477], ["Si", 2.668, 1.782, 11.675], ["Si", 5.175, 2.449, 11.887], ["Mo", 7.76, 3.082, 12.006], ["Si", 10.264, 3.708, 12.057], ["Si", 2.663, 4.347, 12.16], ["Mo", 5.199, 4.995, 12.39], ["Si", 7.73, 5.613, 12.524], ["Si", 10.291, 6.254, 12.594], ["Mo", 2.676, 6.916, 12.731], ["Si", 5.19, 7.539, 12.902], ["Si", 7.737, 8.197, 13.064], ["Mo", 10.292, 8.809, 13.167], ["Si", 12.816, 9.444, 13.267], ["Si", 1.669, 0.125, 13.408], ["Mo", 4.187, 0.75, 13.599], ["Si", 6.727, 1.372, 13.706], ["Si", 9.279, 2.024, 13.777], ["Mo", 1.658, 2.662, 13.931], ["Si", 4.177, 3.303, 14.103], ["Si", 6.734, 3.944, 14.208], ["Mo", 9.268, 4.582, 14.348], ["Si", 11.785, 5.209, 14.469], ["Si", 4.193, 5.875, 14.597], ["Mo", 6.725, 6.497, 14.753], ["Si", 9.261, 7.118, 14.885], ["Si", 11.799, 7.781, 14.99], ["Mo", 4.193, 8.415, 15.138], ["Si", 6.718, 9.046, 15.294], ["Si", 9.268, 9.698, 15.398], ["Mo", 8.254, 0.334, 15.53], ["Si", 0.648, 0.972, 15.67], ["Si", 3.183, 1.631, 15.797], ["Mo", 5.714, 2.258, 15.94], ["Si", 8.245, 2.882, 16.066], ["Si", 10.784, 3.54, 16.175], ["Mo", 3.179, 4.175, 16.33], ["Si", 5.707, 4.804, 16.475], ["Si", 8.255, 5.456, 16.577], ["Mo", 10.786, 6.086, 16.719], ["Si", 3.18, 6.719, 16.865], ["Si", 5.72, 7.38, 16.983], ["Mo", 8.249, 8.006, 17.12]], "upper_crystal": {"fills_the_heights_above_A": 17.191, "vectors_A": [[10.1202, 0.0, 0.0], [3.5454, 9.9905, 0.0], [-2.5287, 1.9174, 0.3962]], "atoms_A": [["Mo", 4.703, -1.985, 17.12], ["Si", 3.688, -3.676, 18.847], ["Si", 2.69, -5.338, 20.544]]}}, "notes_on_the_results": {"doubts": ["In r²SCAN another form, within 0.04 J/m² of this one, resists 50% less.", "In r²SCAN, PBEsol and LAK: a crystal has few channels. "]}, "run_times": ["r²SCAN relaxation of the bulk, in our DFT code (3 atoms): 53 s on 16 vCPUs (AMD EPYC).", "r²SCAN relaxation of the two strained crystals, in our DFT code (3 atoms): 29 s on one H100.", "search for the boundary's low forms, on the learned potentials PET-MAD-XS and PET-MAD, 5 runs: 5,655 to 5,750 s each on 32 vCPUs (AMD EPYC, Intel Xeon).", "anneals by molecular dynamics, and relaxations with a learned potential, and not DFT, 3 runs (243 to 255 atoms): 575 to 751 s each on one shared H100.", "r²SCAN relaxation of a form of the boundary, in our DFT code, 15 runs (237 to 255 atoms): 14 to 28 s each on one H100.", "r²SCAN single points of the grains' perfect crystals, in our DFT code, 2 runs (3 atoms): 7 to 12 s each on one H100.", "r²SCAN single point of the bicrystal, in our DFT code, 2 runs (246 to 255 atoms): 87 to 98 s each on one H100.", "PBEsol relaxation of the bulk, in our DFT code (3 atoms): 36 s on 16 vCPUs (AMD EPYC).", "PBEsol single point of the bicrystal, in our DFT code (255 atoms): 51 s on one H100.", "PBEsol single points of the grains' perfect crystals, in our DFT code (3 atoms): 14 s on one H100.", "RPBE relaxation of the bulk, in our DFT code (3 atoms): 35 s on 16 vCPUs (AMD EPYC).", "RPBE single point of the bicrystal, in our DFT code (255 atoms): 32 s on one H100.", "RPBE single points of the grains' perfect crystals, in our DFT code (3 atoms): 11 s on one H100.", "r²SCAN transmission in our DFT code, 2 runs (427 to 431 atoms): 316 to 398 s each on one H100.", "PBEsol transmission in our DFT code (431 atoms): 302 s on one H100.", "LAK transmission in our DFT code (431 atoms): 509 s on one H100."]}